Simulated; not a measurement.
{"material": "Hf0.5Zr0.5O2 with Mg on 6.25% of the cation sites and Nb on 12.5% of the cation sites, stress-free", "series": ["Hf0.5Zr0.5O2 with n Mg on cation sites and 2n Nb on cation sites, in a cell of 32 formula units, stress-free: the number n changes", "Fluorite oxides with 2 Mg on cation sites and 4 Nb on cation sites, in a cell of 32 formula units, stress-free: the host changes", "Hf0.5Zr0.5O2 with 2 X on cation sites and 4 Nb on cation sites, in a cell of 32 formula units, stress-free: the element X changes"], "method": "Plane-wave PAW DFT in our DFT code, with static nuclei, in a neutral periodic cell of 32 formula units, Hf13Zr13Nb4Mg2O64. Structures were searched with the learned potential PET-MAD, which also proposed the steps, and relaxed on r²SCAN+rVV10's forces at the k-point (¼, ¼, ¼). Values in r²SCAN, PBEsol and LDA are each relaxed again in that functional, on its own lattice, and HSE06's are single points on the r²SCAN+rVV10 structures. Energies, gaps and charges are taken on four k-points that include Γ, after a search for lower electronic states, which also tries spin in the main method, and in the others if the gap is narrow. A gap is between the last filled and the first empty level there, a defect's included. The smooth cutoff is centred at 570 eV, or 510 eV in HSE06. The cell's edges are free and its angles held, but for the monoclinic phase's own. The polar phase's long axis is a, its polar and spacer layers alternate along b, and its polar axis is c. Space groups are those of the pure oxides. Each phase was tested for a plateau by relaxing its atoms further, towards 0.001 eV/Å, and then its cell if they moved, and any fall of over 0.5 meV per formula unit was kept. The cations are in one fixed quasi-random arrangement. Coordinations are Hoppe's effective ones, with their weighted bond lengths. The search for the tetragonal phase leans against forms in which Hf and Zr lose their eighth bond, and of two searches for a sevenfold phase, one that keeps it whole is preferred to one that half collapses. Two cells' levels are lined up by the mean electrostatic potential at their O atoms. There is no vibrational, surface or interface energy.", "known_errors": ["The checks against measurements give mean differences, for r²SCAN+rVV10 unless another method is named. Our marks were set beforehand. A value's is in brackets, and changes between compositions or stresses have to be within 50% of their size, with 80% going the right way.", "The polar phase's lattice constants, against measured ones of HfO2 with Ce, Y or Zr and of ZrO2: 0.6% off on 16 values (mark 1%). This met our marks.", "The HSE06 gap, against a film of Hf0.5Zr0.5O2: 6% too high on 1 value (mark 10%). This met our marks.", "The tetragonal phase's energy over the monoclinic's at 0 K, against the heats of that change in hot HfO2 and ZrO2: 28% too high on 2 values (mark 30%); the change is 98% off. This missed our marks.", "Whether the dopants with which one lab found a high remanent polarisation (Y, La, Sr, Ba, Nd, Sm and Er) favour polar over monoclinic HfO2, at 6.25%, more than those with a low one (Al, Ga, In, Mg, Co and Ni): 42 of 42 pairs go the right way. This met our marks. The order within either group wasn't tested.", "Which way HfO2's phases move with more Y, Sr, Ba, Mg or Ce, against experiment: 5 of 6 go the right way. This met our marks. The wrong one is Mg's.", "Other dopants weren't checked, nor the effects of vacancies or strain.", "VASP's r²SCAN+rVV10 differs by 6% on 23 energies (of 36 meV per formula unit on average).", "In undoped crystals, on 33 energies (of 47 meV per formula unit on average), the differences from the RPA are 6% for r²SCAN+rVV10, 33% for r²SCAN, 13% for PBEsol, 35% for LDA and 50% for HSE06.", "A doped cell's stress-free phases are searched twice, the second time harder. So a lower form may remain.", "Another quasi-random arrangement of the dopants changed 84 energies between phases by 24% on average, and 28 meV per formula unit at most."], "doubts": ["Some of these results are doubtful; see the notes after them."], "energy_over_the_polar_phase_meV_per_formula_unit": {"monoclinic (P2₁/c)": {"r²SCAN+rVV10": -52.3, "r²SCAN": -67.4, "PBEsol": -68.2, "LDA": -57.0, "HSE06": -77.9, "methods_agree_on_the_sign": "yes"}, "antipolar orthorhombic (Pbca)": {"r²SCAN+rVV10": -11.3, "r²SCAN": -6.7, "PBEsol": -9.4, "LDA": -11.7, "HSE06": -3.9, "methods_agree_on_the_sign": "yes"}, "tetragonal (P4₂/nmc)": {"r²SCAN+rVV10": 36.2, "r²SCAN": 34.7, "PBEsol": 34.5, "LDA": 30.5, "HSE06": 31.8, "methods_agree_on_the_sign": "yes"}}, "lowest_of_these": {"r²SCAN+rVV10": "monoclinic", "r²SCAN": "monoclinic", "PBEsol": "monoclinic", "LDA": "monoclinic", "HSE06": "monoclinic"}, "r²SCAN+rVV10_over_the_polar_phase_in_two_other_quasi_random_arrangements_searched_once_meV_per_formula_unit": [{"monoclinic": -49.0, "antipolar": -13.1, "tetragonal": 30.0, "Pbcn": 57.8}, {"monoclinic": -33.3, "antipolar": -13.6, "tetragonal": 37.8, "Pbcn": 52.3}], "changes": {"from": "Hf0.5Zr0.5O2, stress-free", "the monoclinic (P2₁/c) phase's energy over the polar phase's, in meV per formula unit": {"r²SCAN+rVV10": -13.4, "r²SCAN": -11.7, "PBEsol": -11.8, "LDA": -12.8, "HSE06": -12.3, "methods_agree_on_the_sign": "yes"}, "the antipolar orthorhombic (Pbca) phase's energy over the polar phase's, in meV per formula unit": {"r²SCAN+rVV10": 5.5, "r²SCAN": 6.3, "PBEsol": 4.6, "LDA": 4.2, "HSE06": 6.6, "methods_agree_on_the_sign": "yes"}, "the tetragonal (P4₂/nmc) phase's energy over the polar phase's, in meV per formula unit": {"r²SCAN+rVV10": -17.7, "r²SCAN": -21.7, "PBEsol": -16.0, "LDA": -8.7, "HSE06": -22.4, "methods_agree_on_the_sign": "yes"}, "the polar phase's gap, in eV": {"r²SCAN+rVV10": -1.25, "r²SCAN": -1.22, "PBEsol": -1.08, "LDA": -1.13, "HSE06": -1.33, "methods_agree_on_the_sign": "yes"}, "the polar phase's last filled and first empty levels, in eV": {"HSE06": [0.24, -1.08]}}, "phases": {"polar orthorhombic (Pca2₁)": {"search": "PET-MAD relaxed 51 starts, of which 51 kept this phase, and r²SCAN+rVV10 refined 2.", "r²SCAN+rVV10": {"a_b_c_A": [5.238, 5.008, 5.045], "volume_per_cation_site_A3": 33.08, "by_element": {"Nb": {"coordination": 6.4, "bond_A": 2.038, "bader_charge_e": 2.87}, "Hf": {"coordination": 6.7, "bond_A": 2.127, "bader_charge_e": 2.73}, "Zr": {"coordination": 6.6, "bond_A": 2.137, "bader_charge_e": 2.69}, "Mg": {"coordination": 6.2, "bond_A": 2.146, "bader_charge_e": 1.78}, "O": {"coordination": 3.3, "bond_A": 2.117, "bader_charge_e": -1.33}}, "mean_anion_shifts_from_fluorite_A": {"tetragonal_along_a": 0.359, "polar_along_c": 0.278, "antipolar_along_c": 0.288}, "rms_shift_from_the_pure_phase_A": 0.08}, "r²SCAN": {"a_b_c_A": [5.258, 5.02, 5.06]}, "PBEsol": {"a_b_c_A": [5.23, 5.005, 5.039]}, "LDA": {"a_b_c_A": [5.182, 4.966, 4.996]}, "gap_eV": {"r²SCAN+rVV10": 3.33, "r²SCAN": 3.36, "PBEsol": 2.95, "LDA": 2.92, "HSE06": 4.39}}, "monoclinic (P2₁/c)": {"search": "PET-MAD relaxed 51 starts, of which 51 kept this phase, and r²SCAN+rVV10 refined 2.", "r²SCAN+rVV10": {"a_b_c_A": [5.255, 5.078, 5.181], "angles_deg": [90.0, 90.0, 99.2], "volume_per_cation_site_A3": 34.12, "by_element": {"Nb": {"coordination": 6.1, "bond_A": 2.028, "bader_charge_e": 2.86}, "Hf": {"coordination": 6.7, "bond_A": 2.124, "bader_charge_e": 2.72}, "Zr": {"coordination": 6.7, "bond_A": 2.134, "bader_charge_e": 2.68}, "Mg": {"coordination": 6.4, "bond_A": 2.154, "bader_charge_e": 1.78}, "O": {"coordination": 3.4, "bond_A": 2.117, "bader_charge_e": -1.33}}}, "r²SCAN": {"a_b_c_A": [5.292, 5.102, 5.177], "angles_deg": [90.0, 90.0, 99.4]}, "PBEsol": {"a_b_c_A": [5.266, 5.085, 5.166], "angles_deg": [90.0, 90.0, 99.6]}, "LDA": {"a_b_c_A": [5.206, 5.037, 5.136], "angles_deg": [90.0, 90.0, 99.5]}, "gap_eV": {"r²SCAN+rVV10": 3.5, "r²SCAN": 3.47, "PBEsol": 3.05, "LDA": 3.08, "HSE06": 4.57}, "last_filled_and_first_empty_levels'_shifts_from_the_polar_phase_eV": {"HSE06": [-0.15, 0.03]}}, "antipolar orthorhombic (Pbca)": {"search": "PET-MAD relaxed 51 starts, of which 51 kept this phase, and r²SCAN+rVV10 refined 2.", "r²SCAN+rVV10": {"a_b_c_A": [5.216, 4.985, 5.046], "volume_per_cation_site_A3": 32.8, "by_element": {"Nb": {"coordination": 6.5, "bond_A": 2.043, "bader_charge_e": 2.87}, "Hf": {"coordination": 6.8, "bond_A": 2.13, "bader_charge_e": 2.73}, "Zr": {"coordination": 6.7, "bond_A": 2.141, "bader_charge_e": 2.69}, "Mg": {"coordination": 6.5, "bond_A": 2.166, "bader_charge_e": 1.78}, "O": {"coordination": 3.4, "bond_A": 2.121, "bader_charge_e": -1.33}}}, "r²SCAN": {"a_b_c_A": [5.225, 4.999, 5.061]}, "PBEsol": {"a_b_c_A": [5.21, 4.981, 5.041]}, "LDA": {"a_b_c_A": [5.17, 4.941, 4.997]}, "gap_eV": {"r²SCAN+rVV10": 3.14, "r²SCAN": 3.15, "PBEsol": 2.76, "LDA": 2.74, "HSE06": 4.18}, "last_filled_and_first_empty_levels'_shifts_from_the_polar_phase_eV": {"HSE06": [0.08, -0.13]}}, "tetragonal (P4₂/nmc)": {"search": "PET-MAD relaxed 75 starts, of which 70 kept this phase, and r²SCAN+rVV10 refined 12.", "r²SCAN+rVV10": {"a_b_c_A": [5.202, 5.05, 5.047], "volume_per_cation_site_A3": 33.15, "by_element": {"Nb": {"coordination": 5.5, "bond_A": 1.991, "bader_charge_e": 2.87}, "Hf": {"coordination": 6.5, "bond_A": 2.127, "bader_charge_e": 2.73}, "Zr": {"coordination": 6.5, "bond_A": 2.139, "bader_charge_e": 2.69}, "Mg": {"coordination": 5.4, "bond_A": 2.094, "bader_charge_e": 1.77}, "O": {"coordination": 3.1, "bond_A": 2.109, "bader_charge_e": -1.34}}, "rms_shift_from_the_pure_phase_A": 0.24, "share_of_Hf_and_Zr_with_eight_bonds_of_those_that_vacancies_allow": 0.62}, "r²SCAN": {"a_b_c_A": [5.231, 5.065, 5.057]}, "PBEsol": {"a_b_c_A": [5.188, 5.047, 5.042]}, "LDA": {"a_b_c_A": [5.122, 5.006, 5.004]}, "gap_eV": {"r²SCAN+rVV10": 3.46, "r²SCAN": 3.47, "PBEsol": 3.03, "LDA": 3.05, "HSE06": 4.56}, "last_filled_and_first_empty_levels'_shifts_from_the_polar_phase_eV": {"HSE06": [-0.24, -0.07]}}, "non-polar orthorhombic (Pbcn)": {"search": "PET-MAD relaxed 51 starts, of which 51 kept this phase, and r²SCAN+rVV10 refined 4.", "not_found": "In r²SCAN+rVV10 it relaxed to a structure nearer to the polar phase. It ended 0.09 Å rms from the pure polar phase, with 0 atoms over 0.7 Å from its sites, and 5% of the way to the Pbcn phase. That end lies at +1.3 meV per formula unit from the polar phase."}}, "r²SCAN+rVV10_structure_of_the_polar_phase": {"cell_A": [[10.476, 0.0, 0.0], [0.0, 10.016, 0.0], [0.0, 0.0, 10.09]], "fractional_positions": {"Nb": "0.0179 0.0086 0.0022; 0.5153 0.5083 0.4951; 0.4811 0.7435 0.7493; 0.7302 0.5037 0.2445", "Hf": "0.0173 0.0070 0.4996; 0.9810 0.2411 0.7495; 0.0193 0.5068 0.4955; 0.9864 0.7367 0.2477; 0.2643 0.2413 0.5015; 0.2654 0.7370 0.4936; 0.4820 0.2410 0.7472; 0.5139 0.5080 0.0037; 0.4814 0.7404 0.2509; 0.7339 0.0081 0.7494; 0.7639 0.2406 0.9954; 0.7642 0.2376 0.4959; 0.7645 0.7452 0.0023", "Zr": "0.9911 0.2442 0.2511; 0.0181 0.5077 0.0023; 0.9855 0.7387 0.7451; 0.2402 0.0120 0.2495; 0.2352 0.0087 0.7544; 0.2758 0.2534 0.0174; 0.2322 0.5050 0.7494; 0.2637 0.7357 0.0042; 0.5144 0.0139 0.0020; 0.5133 0.0158 0.4897; 0.7336 0.0104 0.2477; 0.7335 0.5085 0.7492; 0.7666 0.7411 0.4971", "Mg": "0.2338 0.5008 0.2603; 0.4812 0.2490 0.2574", "O": "0.1351 0.1427 0.1240; 0.1175 0.1439 0.3771; 0.1329 0.1458 0.6280; 0.1045 0.1341 0.8776; 0.0668 0.4081 0.1769; 0.1815 0.4064 0.4383; 0.0603 0.4112 0.6816; 0.1813 0.4085 0.9257; 0.1243 0.6516 0.1212; 0.1177 0.6461 0.3747; 0.1350 0.6431 0.6226; 0.1154 0.6458 0.8727; 0.0624 0.9150 0.1762; 0.1842 0.9097 0.4335; 0.0669 0.9097 0.6810; 0.1831 0.9142 0.9400; 0.3840 0.0991 0.1265; 0.3670 0.1130 0.3773; 0.3832 0.1003 0.6268; 0.3664 0.1110 0.8756; 0.3271 0.3476 0.1767; 0.4390 0.3495 0.4484; 0.3141 0.3361 0.6826; 0.4383 0.3450 0.9227; 0.3912 0.6151 0.1199; 0.3741 0.5988 0.3792; 0.3921 0.6073 0.6239; 0.3658 0.6062 0.8712; 0.3142 0.8375 0.1841; 0.4309 0.8409 0.4285; 0.3162 0.8312 0.6853; 0.4336 0.8414 0.9180; 0.6429 0.1388 0.1177; 0.6198 0.1501 0.3715; 0.6311 0.1393 0.6229; 0.6176 0.1480 0.8708; 0.5758 0.4164 0.1862; 0.6842 0.4178 0.4304; 0.5640 0.4128 0.6718; 0.6845 0.4147 0.9315; 0.6403 0.6430 0.1279; 0.6156 0.6393 0.3740; 0.6286 0.6472 0.6249; 0.6076 0.6492 0.8741; 0.5675 0.9047 0.1772; 0.6804 0.9090 0.4297; 0.5618 0.8995 0.6845; 0.6854 0.9102 0.9276; 0.8921 0.1102 0.1189; 0.8682 0.1023 0.3737; 0.8817 0.1043 0.6235; 0.8646 0.1015 0.8751; 0.8130 0.3447 0.1852; 0.9302 0.3382 0.4327; 0.8097 0.3354 0.6824; 0.9304 0.3400 0.9282; 0.8764 0.5987 0.1269; 0.8638 0.6016 0.3695; 0.8826 0.6028 0.6219; 0.8629 0.6157 0.8750; 0.8189 0.8393 0.1792; 0.9347 0.8374 0.4309; 0.8154 0.8394 0.6806; 0.9387 0.8504 0.9363"}}, "notes_on_the_results": {"doubts": ["The cell that is listed as tetragonal is so only on average. It has distorted with the cell's own period, and only 62% of the Hf and Zr that could have eight bonds keep them. An undistorted tetragonal phase would lie higher."]}, "run_times": ["one phase's search with PET-MAD, and its r²SCAN+rVV10 relaxations in our DFT code, 20 runs (96 atoms): 112 to 1,503 s each on 8 vCPUs (AMD EPYC, AMD EPYC 9755, Intel Xeon, Intel Xeon 6975P-C).", "tighter r²SCAN+rVV10 relaxations of the phases in our DFT code, 14 runs (96 atoms): 55 to 152 s each on 8 vCPUs (AMD EPYC 9755).", "r²SCAN+rVV10 single points in our DFT code, with a search for lower electronic states and Bader charges (96 atoms): 2,010 s on 8 vCPUs (AMD EPYC 9755).", "the phases, bands and saddle relaxed again in r²SCAN, in our DFT code, with steps from PET-MAD (96 atoms): 2,049 s on 8 vCPUs (AMD EPYC 9755).", "tighter r²SCAN relaxations of the phases in our DFT code (96 atoms): 212 s on 8 vCPUs (AMD EPYC 9755).", "r²SCAN single points in our DFT code, with a search for lower electronic states (96 atoms): 788 s on 8 vCPUs (AMD EPYC 9755).", "the phases, bands and saddle relaxed again in PBEsol, in our DFT code, with steps from PET-MAD (96 atoms): 1,306 s on 8 vCPUs (AMD EPYC 9755).", "tighter PBEsol relaxations of the phases in our DFT code (96 atoms): 242 s on 8 vCPUs (AMD EPYC 9755).", "PBEsol single points in our DFT code, with a search for lower electronic states (96 atoms): 224 s on 8 vCPUs (AMD EPYC 9755).", "the phases, bands and saddle relaxed again in LDA, in our DFT code, with steps from PET-MAD (96 atoms): 1,863 s on 8 vCPUs (AMD EPYC 9755).", "tighter LDA relaxations of the phases in our DFT code (96 atoms): 224 s on 8 vCPUs (AMD EPYC 9755).", "LDA single points in our DFT code, with a search for lower electronic states (96 atoms): 211 s on 8 vCPUs (AMD EPYC 9755).", "HSE06 single points in our DFT code, with a search for lower electronic states (96 atoms): 65 s on one H100.", "r²SCAN+rVV10 single points in our DFT code, with a search for lower electronic states, 2 runs (96 atoms): 365 s each on 8 vCPUs (AMD EPYC 9755)."]}